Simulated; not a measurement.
{"formula": "Ag6SiO4(SeO4)", "space_group": "I4_1/amd", "property": "point defect", "of": {"defect": "Al on Si's site"}, "method": {"name": "HSE06 supercell at one k-point, with the atoms held where r²SCAN left them after a search in PBEsol, and corrected for its size", "program": "VASP 6.6.1, with our DFT code for the band gap and the permittivities, and pydefect 0.10.1 for the correction", "known_error": "Only two deep acceptors' levels were checked, which were 0.06 and 0.13 eV deeper than measured; those tests had no host whose gap r²SCAN closes."}, "notes": ["Charges from +1 to −1 were calculated, in a supercell of 64 atoms whose images lie 9.9 Å apart. There, at one mean-value k-point, away from Γ, VASP relaxed eight defect structures with PBEsol, and then, with r²SCAN, the best at each charge that the defect held. A relaxation stops, often at its first step in the second functional, once it is predicted to gain under 4 meV more in the first or 8 meV in the second, and that gain is counted. One that runs out of steps may have up to 50 meV left. The size correction (after Kumagai and Oba) uses a static permittivity of 8.2 to 9.0 by axis, from our DFT code's perturbation theory with r²SCAN. That functional gives this crystal next to no gap, so the permittivity is a rough one, from a coarse k-mesh that avoids the points of high symmetry.", "Only the nearest neighbours are listed, so longer bonds may be left out.", "The remaining notes are on the crystal's structure and ground state.", "r²SCAN puts Cu's and Ag's filled d levels too high, so such a compound's gap is typically 0.8 to 1.5 eV too narrow, and can close."], "caution": "Some of these results are doubtful; see the notes after them.", "structure": {"origin_choice": 2, "cell": {"a": 7.024, "c": 18.122}, "sites": [["Ag", "8e", 0, 0.25, 0.111], ["Ag", "16f", 0.2022, 0, 0], ["Si", "4a", 0, 0.75, 0.125], ["Se", "4b", 0, 0.25, 0.375], ["O", "16h", 0, 0.057, 0.4268], ["O", "16h", 0, 0.0577, 0.8231]], "relaxed_in": "r²SCAN", "starting_structure": "a guess, made by putting other elements into another crystal's structure, and relaxing or resizing it with learned potentials"}, "values": {"host_band_gap_eV": 0.81, "stable_charges": [0, -1], "transition_levels": [{"charges": "0/-1", "above_valence_band_eV": null, "below_conduction_band_eV": null}]}, "ground_state": {"method": "r²SCAN", "program": "our DFT code", "energy_above_hull_meV_per_atom": 0, "magnetic_order": "none"}, "notes_on_the_results": {"notes": ["VASP then ran HSE06 on two of the defect's structures and on the perfect cell, with the atoms held. Those are the states that were stable in r²SCAN or might become so, and the hybrid hasn't tested any other charge. The valence-band top is the perfect cell's highest level, moved by r²SCAN's step from its k-point to the true top, and the gap of 0.8 eV is HSE06's by our DFT code.", "A carrier that is widely spread in r²SCAN isn't shown to be localised in the hybrid. In so small a cell its exchange with itself and the size correction then make its level too deep, so that isn't settled. In our tests such acceptors came out 0.15 to 0.35 eV deeper than measured.", "As the Fermi level rises through the gap, the defect's charge goes from 0 to −1. (0/−1) isn't settled, and came out 0.46 eV above the valence-band top and 0.35 eV below the conduction-band bottom. No positive state was found to be stable in the gap.", "Counting from the valence-band top, the study from r²SCAN's energies, in the same gap, has (0/−1) at 0.19 eV.", "At a charge of −1, it has 4 O at 1.77 Å, where Si had 4 O at 1.65 Å. At a charge of 0, with one unpaired electron, it has 4 O at 1.77 Å, where Si had 4 O at 1.65 Å.", "Not every starting structure settled in the search for a distortion that traps a hole at a charge of −1, so a lower state at a charge of 0 may have been missed.", "In r²SCAN the crystal's bands meet or nearly do, so its step to the valence-band top is rough."]}, "run_times": {"this_property": ["Our DFT code, r²SCAN single point (32 atoms, 32 k-points): 19 s on 4 vCPUs (AMD EPYC).", "Our DFT code, HSE06 single point, 2 runs (32 atoms, 32 k-points): 2.8 to 3.0 min each on 16 vCPUs (AMD EPYC).", "Our DFT code, HSE06 single point with band energies (32 atoms, 32 k-points, bands at 3 k-points): 2.7 min on 32 vCPUs (AMD EPYC).", "Our DFT code, r²SCAN single point with band energies (32 atoms, 75 k-points, bands at 4 k-points): 11 s on 16 vCPUs (AMD EPYC).", "Our DFT code, r²SCAN DFPT permittivity and Born charges with their ground state (32 atoms, 3×3×3 k-mesh): 12 min on 16 vCPUs (AMD EPYC).", "Our DFT code, r²SCAN DFPT Γ-point phonons with their ground state (32 atoms, 3×3×3 k-mesh): 43 min on 16 vCPUs (AMD EPYC).", "pydefect, finite-size charge corrections, 8 runs: 2 to 3 s each on 4 vCPUs (AMD EPYC), summing to 20 s.", "Its runs, timed or not, include those on the perfect crystal, and the semilocal search for the defect's structures."]}}